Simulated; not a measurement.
{"formula": "ThZr2F12", "space_group": "C2/m", "property": "Seebeck coefficient against doping and temperature", "of": {"carriers": "electrons"}, "method": {"name": "Boltzmann equation at a constant relaxation time, on HSE06's bands with spin–orbit coupling, as our own script fitted them to its levels and r²SCAN's", "program": "The DFT code and BoltzTraP2 26.3.1", "known_error": "In our only tests with gaps over 1 eV in r²SCAN, on three oxides and TiCoSb, whose gaps reach 2.2 eV, it fell short of all 14 measured coefficients, typically by a third."}, "notes": ["BoltzTraP2 interpolated the bands from 51 k-points that symmetry leaves distinct, and misses further points near the edges by about 4 meV.", "Each mass is that of one parabolic band with as many electrons and the same conductivity or Seebeck coefficient.", "The values without an axis are for grains of all orientations side by side. In so low a symmetry the axes are the conductivity's principal ones, which are found anew at each doping and temperature.", "While one sign of carrier conducts, the coefficient depends on how the relaxation time changes with energy, and not on its length. The second set of values has scattering in proportion to the density of states, which in doped crystals missed measurements by more, nearly always falling short, and sometimes had the wrong sign.", "The highest power factor is sought among the dopings of 10¹⁷ to 10²¹ per cm³ that give the coefficient the carriers' own sign, and leave the Fermi level within 0.5 eV of the gap.", "Doping only moves the Fermi level in the static crystal's bands, which is crude at 10²¹ per cm³. Phonon drag and polarons are left out, and whether the crystal can be so doped or so heated isn't calculated.", "The remaining notes are on the crystal's structure and ground state.", "The gap of a halide in r²SCAN is typically 25 to 35% too narrow, by our tests."], "values": {"net_doping_per_cm3": [1e+18, 1e+19, 1e+20, 1e+21], "seebeck_coefficient_microvolt_per_K": {"300 K": [-632, -434, -240, -67], "600 K": [-704, -505, -308, -113], "900 K": [-744, -546, -347, -150]}, "seebeck_coefficient_with_scattering_by_density_of_states_microvolt_per_K": {"300 K": [-568, -370, -179, -11], "600 K": [-656, -457, -260, -69], "900 K": [-705, -507, -309, -112]}, "seebeck_coefficient_by_axis_microvolt_per_K": {"best conducting": {"300 K": [-644, -447, -254, -85], "600 K": [-718, -520, -322, -127], "900 K": [-753, -554, -356, -157]}, "second": {"300 K": [-617, -419, -224, -63], "600 K": [-688, -489, -291, -106], "900 K": [-736, -538, -341, -142]}, "third": {"300 K": [-633, -435, -241, -42], "600 K": [-700, -501, -303, -96], "900 K": [-738, -540, -340, -147]}}, "conductivity_over_relaxation_time_1e18_per_ohm_m_s": {"300 K": [0.0069, 0.068, 0.65, 4.3], "600 K": [0.0038, 0.037, 0.36, 2.7], "900 K": [0.0023, 0.023, 0.22, 1.8]}, "conductivity_over_relaxation_time_by_axis_1e18_per_ohm_m_s": {"best conducting": {"300 K": [0.0076, 0.076, 0.74, 5.5], "600 K": [0.0047, 0.047, 0.46, 3.6], "900 K": [0.003, 0.03, 0.29, 2.4]}, "second": {"300 K": [0.007, 0.07, 0.65, 3.7], "600 K": [0.0033, 0.033, 0.32, 2.2], "900 K": [0.0019, 0.019, 0.18, 1.4]}, "third": {"300 K": [0.006, 0.059, 0.57, 3.5], "600 K": [0.0032, 0.032, 0.31, 2.1], "900 K": [0.0019, 0.019, 0.18, 1.4]}}, "fermi_level_above_the_conduction_band_bottom_eV": {"300 K": [-0.13, -0.07, -0.01, 0.08], "600 K": [-0.33, -0.21, -0.09, 0.05], "900 K": [-0.55, -0.38, -0.19, 0.0]}, "conductivity_mass_in_electron_masses": {"300 K": [4.1, 4.1, 4.3, 6.6], "600 K": [7.5, 7.5, 7.8, 11], "900 K": [12, 13, 13, 16]}, "seebeck_mass_in_electron_masses": {"300 K": [2.9, 2.9, 2.9, 2.3], "600 K": [2.5, 2.5, 2.5, 2.1], "900 K": [2.3, 2.3, 2.3, 2.0]}, "highest_power_factor_over_relaxation_time_1e10_W_per_m_K2_s": {"300 K": 4.3, "600 K": 4.7, "900 K": 4.4}, "doping_at_that_power_factor_per_cm3": {"300 K": 2e+20, "600 K": 4e+20, "900 K": 6e+20}, "seebeck_coefficient_at_that_power_factor_microvolt_per_K": {"300 K": -176, "600 K": -193, "900 K": -199}, "gap_of_these_bands_eV": 8.1}, "structure": {"cell": {"a": 12.583, "b": 10.548, "c": 7.878, "beta": 127.99}, "sites": [["Th", "4g", 0, 0.2216, 0], ["Zr", "4i", 0.189, 0, 0.5706], ["Zr", "4i", 0.3514, 0, 0.2266], ["F", "2a", 0, 0, 0], ["F", "2c", 0, 0, 0.5], ["F", "4h", 0, 0.3882, 0.5], ["F", "4i", 0.2226, 0, 0.8606], ["F", "4i", 0.2881, 0, 0.4286], ["F", "8j", 0.0668, 0.3734, 0.8659], ["F", "8j", 0.08, 0.139, 0.3365], ["F", "8j", 0.1834, 0.3515, 0.2802], ["F", "8j", 0.212, 0.1441, 0.1123]], "relaxed_in": "r²SCAN", "starting_structure": "a measured one from the Crystallography Open Database"}, "ground_state": {"method": "r²SCAN", "program": "dft", "energy_above_hull_meV_per_atom": 1, "magnetic_order": "none"}, "notes_on_the_results": {"notes": ["The bands are r²SCAN's, corrected by a fit to HSE06's own levels at 36 k-points. Near the edges the fit misses a point that is left out of it by about 8 meV, on average.", "The bands have a gap of 8.10 eV, against a gap of 6.47 eV in r²SCAN with spin–orbit coupling. HSE06 places f bands only roughly, so these results would be unreliable if the narrow f bands of Th lay near a band edge, which this calculation doesn't tell.", "Within 0.3 eV of their bottom, the conduction bands have minima at Γ (one valley), at the zone-boundary point k = (0.5, 0.5, 0) (one valley, 0.25 eV higher) and at the zone-boundary point k = (0, 0, 0.5) (one valley, 0.30 eV higher). Here k is in the reciprocal axes of the conventional cell. Valleys with a barrier of under 15 meV between them count as one."]}, "run_times": {"this_property": ["r²SCAN+SOC single point with band energies, 4 runs (30 atoms, 3×3×3 k-mesh): from 26 s (bands at 6 k-points) to 62 s (bands at 35 k-points) on 16 vCPUs (Intel Xeon), summing to 3.2 min.", "Gaussian-process model of a hybrid's correction to the bands, 3 runs: 1 to 2 s each on 4 vCPUs (Intel Xeon), summing to 4 s.", "HSE06+SOC single point with band energies, 5 runs (30 atoms, 12 k-points, bands at 6 k-points, light settings): 2.5 to 3.4 min each on 32 vCPUs (Intel Xeon), summing to 15 min.", "BoltzTraP2, band interpolation and Boltzmann transport (30 atoms, 38 bands, 51 irreducible k-points): 6 s on 4 vCPUs (Intel Xeon).", "BoltzTraP2, band interpolation and search for valleys (30 atoms, 38 bands, 51 irreducible k-points): 2 s on 4 vCPUs (Intel Xeon).", "Together these used 9.1 vCPU-hours."]}}